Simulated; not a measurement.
{"formula": "Mn2FeNbO6", "space_group": "R3", "property": "dielectric response", "method": {"name": "r²SCAN+U (U = 1.7 eV on Mn and 2.5 eV on Fe) finite displacements for the vibrations and the Born charges, by forces and Berry phases, and HSE06 perturbation theory for the electronic permittivity, at 0 K, in its magnetic order", "program": "dft", "known_error": "In our tests of this method on magnetic insulators in which HSE06 gave a value, most of them with a U, the electronic permittivity was typically 5% from the measured one (12 crystals, whose mean errors reached 10%), and the static one typically 7% (15, many measured at room temperature, whose mean errors reached 21%)."}, "notes": ["Perturbation theory here doesn't take r²SCAN with spin, so the electronic permittivity is HSE06's, on the same structure.", "The indices and the reflectance, at normal incidence, hold well below the gap and above the vibrations, and the polarisability is by Clausius and Mossotti's relation. A single permittivity is a mean over directions, and the single index and the reflectance follow from the mean electronic permittivity. The principal indices are listed lowest first, and the birefringence is their spread.", "Tensors have x along a and y in the plane of a and b, and a Born tensor is that of the atom at its site's listed position, with a row for each direction of the field. An element's sites are numbered in the structure's order.", "The listed frequencies are harmonic, at Γ and transverse, with each degenerate set given once. Stability away from Γ wasn't calculated.", "The static permittivity is for a cell that keeps its shape, so it leaves out any part from a piezoelectric strain.", "The remaining notes are on the crystal's structure and ground state.", "A non-collinear magnetic order, of which none was calculated, may be lower.", "In our tests on oxides, the gap in r²SCAN with a U missed measured ones by 0.5 eV on average, and was about as often too wide as too narrow.", "r²SCAN+U can choose the wrong magnetic order, or give one to a crystal that really has none."], "structure": {"cell": {"a": 5.263, "c": 13.979}, "sites": [["Mn", "3a", 0, 0, 0], ["Mn", "3a", 0, 0, 0.4939], ["Fe", "3a", 0, 0, 0.719], ["Nb", "3a", 0, 0, 0.2156], ["O", "9b", 0.0491, 0.3416, 0.2804], ["O", "9b", 0.0529, 0.7011, 0.7816]], "relaxed_in": "r²SCAN+U (U = 1.7 eV on Mn and 2.5 eV on Fe)", "starting_structure": "a calculated one from the Materials Project"}, "values": {"static_permittivity": 27.9, "electronic_permittivity": 5.31, "ionic_permittivity": 22.6, "refractive_index": 2.3, "principal_refractive_indices": [2.2, 2.354, 2.354], "birefringence": 0.155, "reflectance_below_the_gap": 0.156, "electronic_polarisability_Å3_per_formula_unit": 15.7, "static_permittivity_tensor": [[26.4, 0, 0], [0, 26.4, 0], [0, 0, 30.8]], "electronic_permittivity_tensor": [[5.54, 0, 0], [0, 5.54, 0], [0, 0, 4.84]], "born_charges_e": [{"site": "Mn1", "mean": 2.48, "tensor": [[2.43, 0.22, 0], [-0.22, 2.43, 0], [0, 0, 2.58]]}, {"site": "Mn2", "mean": 2.36, "tensor": [[2.56, 0.08, 0], [-0.08, 2.56, 0], [0, 0, 1.97]]}, {"site": "Fe", "mean": 4.24, "tensor": [[4.41, -0.57, 0], [0.57, 4.41, 0], [0, 0, 3.9]]}, {"site": "Nb", "mean": 6.82, "tensor": [[7.05, 0.66, 0], [-0.66, 7.05, 0], [0, 0, 6.34]]}, {"site": "O1", "mean": -2.65, "tensor": [[-2.0, 0.53, 0.48], [0.49, -3.54, -1.07], [0.5, -1.14, -2.42]]}, {"site": "O2", "mean": -2.65, "tensor": [[-3.15, 0.36, -0.99], [0.67, -2.29, 0.78], [-0.83, 0.41, -2.51]]}], "infrared_active_frequencies_cm-1": [138, 174, 186, 201, 207, 225, 246, 287, 315, 334, 361, 390, 427, 473, 526, 543, 579, 756], "permittivity_that_each_adds": [0.11, 3.12, 1.71, 0.12, 5.83, 2.77, 0.89, 0.68, 0.26, 4.76, 0.15, 0.01, 0.47, 0.01, 0.44, 0.55, 0.66, 0.02], "other_optical_frequencies_cm-1": [], "highest_polar_longitudinal_frequency_cm-1": 771}, "ground_state": {"method": "r²SCAN+U", "program": "dft", "energy_above_hull_meV_per_atom": 36, "magnetic_order": "antiferromagnetic"}, "notes_on_the_results": {"notes": ["Of the 22.6 that the ions add to the mean permittivity, 5.83 comes from the vibration at 207 cm⁻¹ (kinetic energy 48% O and 46% Fe), 4.76 from that at 334 cm⁻¹ (83% O and 12% Mn) and 3.12 from that at 174 cm⁻¹ (54% Mn and 39% O). The lowest vibration that adds 0.1 or more is at 138 cm⁻¹ (82% Mn and 15% Nb), and adds 0.11. The polar vibrations' mean frequency, weighted by what each adds and taken over inverse squares, is 229 cm⁻¹.", "The lowest optical vibration's kinetic energy is 82% Mn and 15% Nb, and the highest one's 99% O.", "For comparison, the crystal was relaxed again and calculated wholly in PBEsol, with a U of 3.5 eV on Fe and 3.9 eV on Mn. Its volume there is 0.4% smaller. Its gap on the k-mesh is then 1.71 eV. That gives a mean electronic permittivity of 6.58 and a static one of 30.7, with the lowest vibration at 134 cm⁻¹. That relaxation, and any run in PBEsol with phonons or Berry phases, count in this record's times, but not in its values."]}, "run_times": {"this_property": ["r²SCAN+U finite-difference Γ-point phonons with their ground state (20 atoms, 64 k-points, spin-polarised): 3.1 min on 16 vCPUs (AMD EPYC).", "r²SCAN+U single point with Berry-phase polarisation, 21 runs (20 atoms, 6×6×6 k-mesh, spin-polarised): 17 to 90 s each on 16 vCPUs, summing to 16 min.", "HSE06 single point (20 atoms, 25 k-points, spin-polarised): 24 s on 16 vCPUs (Intel Xeon).", "HSE06 DFPT permittivity and Born charges with their ground state (20 atoms, 25 k-points, further k-points of its own for the field's response, spin-polarised): 1.7 min on 32 vCPUs (Intel Xeon).", "PBEsol+U single point (20 atoms, 49 k-points, spin-polarised): 9 s on 4 vCPUs (AMD EPYC).", "PBEsol+U single point (20 atoms, 196 k-points, spin-polarised): 16 s on 16 vCPUs (AMD EPYC).", "PBEsol+U relaxation (20 atoms, 49 k-points, spin-polarised, 6 steps): 12 s on 16 vCPUs (AMD EPYC).", "PBEsol+U single point with band energies, 2 runs (20 atoms, 196 k-points, spin-polarised): 19 s (bands at 47 k-points) and 23 s (bands at 23 k-points) on 16 vCPUs (AMD EPYC).", "PBEsol+U DFPT Γ-point phonons, permittivity and Born charges with their ground state (20 atoms, 64 k-points, further k-points of its own for the field's response, spin-polarised): 2.1 min on 16 vCPUs (AMD EPYC).", "Together these used 6.9 vCPU-hours."]}}